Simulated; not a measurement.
{"formula": "BaCl2", "space_group": "Pnma", "property": "band gap under pressure", "method": {"name": "r²SCAN+rVV10, from cells of slightly less and more volume with the shape and atoms relaxed, at 0 K", "program": "dft", "known_error": "In our tests of r²SCAN on nine mostly stiff crystals without moments, the gap's dE/d ln V was on average 1.0 eV from the measured one and its dE/dP 7 meV per GPa, though a soft crystal's error per GPa can be many times that."}, "notes": ["The remaining notes are on the crystal's structure and ground state.", "The gap of a halide in r²SCAN+rVV10 is typically 25 to 35% too narrow, by our tests."], "structure": {"cell": {"a": 7.823, "b": 4.704, "c": 9.423}, "sites": [["Ba", "4c", 0.2486, 0.25, 0.1195], ["Cl", "4c", 0.0306, 0.25, 0.8284], ["Cl", "4c", 0.1435, 0.25, 0.4315]], "relaxed_in": "r²SCAN+rVV10", "starting_structure": "a measured one from the Crystallography Open Database"}, "values": {"gap_slope_with_pressure_meV_per_GPa": -48.7, "gap_slope_with_log_volume_eV": 1.76, "least_direct_gap_slope_with_log_volume_eV": 1.76, "hydrostatic_bulk_modulus_GPa": 36.2}, "measured": ["Measured: bulk modulus 47.2 GPa."], "ground_state": {"method": "r²SCAN+rVV10", "program": "dft", "energy_above_hull_meV_per_atom": 0, "band_gap_eV": 5.44, "magnetic_order": "none"}, "notes_on_the_results": {"notes": ["With 2% less and more volume (steps of 0.02 in ln V), and the shape and atoms relaxed, the pressure changes by +0.76 and −0.69 GPa, which is a bulk modulus of 36.2 GPa. Each 1% of volume changes a by 0.42%, b by 0.34% and c by 0.24%.", "The r²SCAN+rVV10 gap changes by −37 meV when squeezed and by +33 meV when stretched, so dE/d ln V is 1.76 eV and dE/dP is −48.7 meV per GPa.", "The gap stays direct, so the least direct gap has nearly the same slope."]}, "run_times": {"this_property": ["r²SCAN+rVV10 relaxation in a fixed cell, 6 runs (12 atoms, 108 k-points): from 8 s (2 steps) to 15 s (3 steps) on 16 vCPUs, summing to 65 s.", "r²SCAN+rVV10 single point with band energies (12 atoms, 45 k-points, bands at 27 k-points): 16 s on 4 vCPUs (AMD EPYC).", "r²SCAN+rVV10 single point with band energies, 2 runs (12 atoms, 45 k-points, bands at 27 k-points): 6 to 7 s each on 16 vCPUs (AMD EPYC).", "Together these used 22 vCPU-minutes."]}}